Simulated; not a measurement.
{"formula": "LaCu2InO4", "space_group": "P-3m1", "property": "band gap under pressure", "method": {"name": "r²SCAN, from cells of slightly less and more volume with the shape and atoms relaxed, at 0 K", "program": "dft", "known_error": "In our tests of r²SCAN on nine mostly stiff crystals without moments, the gap's dE/d ln V was on average 1.0 eV from the measured one and its dE/dP 7 meV per GPa, though a soft crystal's error per GPa can be many times that."}, "notes": ["The remaining notes are on the crystal's structure and ground state.", "r²SCAN binds monovalent Cu in oxides too weakly against divalent Cu and the metal, by about 0.1 eV for each Cu atom in our test against measurement. So it makes Cu₂O unstable against CuO and Cu, though the real one is stable.", "r²SCAN puts Cu's and Ag's filled d levels too high, so such a compound's gap is typically 0.8 to 1.5 eV too narrow, and can close."], "values": {"gap_slope_with_pressure_meV_per_GPa": 46.4, "gap_slope_with_log_volume_eV": -5.14, "least_direct_gap_slope_with_log_volume_eV": -6.15, "hydrostatic_bulk_modulus_GPa": 111}, "structure": {"cell": {"a": 3.607, "c": 11.379}, "sites": [["La", "1a", 0, 0, 0], ["Cu", "2d", "1/3", "2/3", 0.2604], ["In", "1b", 0, 0, 0.5], ["O", "2d", "1/3", "2/3", 0.1021], ["O", "2d", "1/3", "2/3", 0.4196]], "relaxed_in": "r²SCAN", "starting_structure": "a calculated one from the Open Quantum Materials Database"}, "ground_state": {"method": "r²SCAN", "program": "dft", "energy_above_hull_meV_per_atom": 131, "band_gap_eV": 0.69, "magnetic_order": "none"}, "notes_on_the_results": {"notes": ["With 2% less and more volume (steps of 0.02 in ln V), and the shape and atoms relaxed, the pressure changes by +2.31 and −2.12 GPa, which is a bulk modulus of 111 GPa. Each 1% of volume changes a by 0.45% and c by 0.11%.", "The r²SCAN gap changes by +104 meV when squeezed and by −102 meV when stretched, so dE/d ln V is −5.14 eV and dE/dP is 46.4 meV per GPa.", "The least direct gap changes by +124 meV when squeezed and by −122 meV when stretched, so its dE/d ln V is −6.15 eV and its dE/dP is 55.6 meV per GPa."]}, "run_times": {"this_property": ["r²SCAN relaxation in a fixed cell, 5 runs (8 atoms, 400 k-points): from 7 s to 9 s (both of those: 2 steps) on 16 vCPUs (AMD EPYC), summing to 41 s.", "r²SCAN single point with band energies, 3 runs (8 atoms, 225 k-points, bands at 50 k-points): 10 to 11 s each on 4 vCPUs (AMD EPYC), summing to 31 s.", "Together these used 13 vCPU-minutes."]}}